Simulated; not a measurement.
{"formula": "NiGe", "space_group": "Pnma", "property": "vacancy", "of": {"defect": "Ge vacancy", "charge": 0}, "method": {"name": "r²SCAN supercell, relaxed in a fixed cell", "program": "dft", "known_error": "In 25 pure metals the vacancy's energy was 0.3 eV from the measured one on average and up to 1.1 eV off; no alloy or metallic compound was checked, and of magnetic compounds only two oxides, whose O vacancies were 0.3 and 0.9 eV too high."}, "notes": ["It is in a supercell of 64 atoms that repeats every 10.5 Å.", "In the compound the chemical potential of Ge is at most its element's, and wherever it is lower, the vacancy costs less by as much."], "structure": {"cell": {"a": 5.295, "b": 3.464, "c": 5.794}, "sites": [["Ni", "4c", 0.0053, 0.25, 0.1925], ["Ge", "4c", 0.1904, 0.25, 0.5869]], "relaxed_in": "r²SCAN", "starting_structure": "a measured one from the Crystallography Open Database"}, "values": {"formation_energy_with_its_atom_put_in_its_element_eV": 1.76, "the_same_with_no_atom_moved_eV": 2.03, "element_as": "Ge (space group Fd-3m)", "change_of_net_moment_muB": 0.0}, "ground_state": {"method": "r²SCAN", "program": "dft", "energy_above_hull_meV_per_atom": 0, "magnetic_order": "none"}, "notes_on_the_results": {"notes": ["Relaxing moves the nearest atoms: 6 Ni by between 0.04 Å inwards and 0.07 Å outwards.", "A learned potential (PET-OMat) gave DFT its first guess, and found no other low minimum by pushing the atoms around this vacancy."]}, "run_times": {"this_property": ["The learned potential PET-OMat, relaxations of a supercell with a vacancy (63 atoms, 1 defect position): 31 s on 16 vCPUs (AMD EPYC).", "r²SCAN relaxation in a fixed cell, 2 runs (3×3×3 k-mesh): 6.8 min (64 atoms, 4 steps) and 9.6 min (63 atoms, 5 steps) on 16 vCPUs (AMD EPYC).", "r²SCAN single point, 5 runs: from 10 s (8 atoms, 1,536 k-points) to 27 min (63 atoms, 192 k-points) on 16 vCPUs, summing to 42 min.", "r²SCAN single point (8 atoms, 216 k-points): 11 s on 4 vCPUs (AMD EPYC).", "Together these used 16 vCPU-hours.", "Its runs, timed or not, include those on the perfect crystal, but not any shared ones behind its element's energy."]}}